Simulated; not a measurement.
{"formula": "NiRhIr", "space_group": "Imm2", "property": "relaxed structure and formation energy", "method": {"name": "r²SCAN", "program": "our DFT code", "known_error": "On alloys and other crystals with few anions or none in our tests, it missed measured formation enthalpies by 0.05 eV per atom and volumes by 1.5% on average. Its competing phases and elements may have used any of our builds. Put on one zero, their energies agreed within 0.13 meV per atom in nine of ten, but about one magnetic run in fifty ended in another state."}, "notes": ["A learned potential took the relaxation's first steps, and DFT finished it. No distortion of lower symmetry was looked for, except any that an order of spins or orbitals brings, so the crystal may be unstable against one.", "The values with spin–orbit coupling rest on a further run, with no atom moved. All the others leave it out. In our tests on six compounds, our DFT code and VASP differed by 0.01 eV per atom on average in the coupling's effect on the formation energy.", "The hull is built from a list of measured and predicted phases of these elements, in the same method. Most of those were relaxed by a learned potential and then loosely by DFT, which in a few left the potential's cell as it was.", "In our tests the cohesive energies of 22 transition metals missed by 0.4 eV per atom on average, and a compound carries its elements' errors in proportion.", "The states at the Fermi level are averaged over about 0.1 eV.", "The formation energy is relative to ferromagnetic fcc Ni, fcc Rh and fcc Ir.", "Our list of phases has no other structure of this formula, so none was compared."], "values": {"formation_energy_eV_per_atom": 0.017, "energy_above_hull_meV_per_atom": 36, "cohesive_energy_eV_per_atom": 5.72, "band_gap_eV": 0.0, "states_at_fermi_level_per_eV_per_atom": 1.27, "unenhanced_sommerfeld_coefficient_mJ_per_K2_per_mol_of_atoms": 2.99, "density_g_per_cm3": 15.22, "volume_Å3_per_atom": 12.87, "magnetic_order": "none", "kind_of_order_is_decided_in_this_method": false, "list_of_orders": [{"order": "parallel spins (0.3 μB on Ni)", "energy_meV_per_magnetic_atom": -2.5}, {"order": "no moments", "energy_meV_per_magnetic_atom": 0}], "formation_energy_with_spin_orbit_eV_per_atom": 0.002, "band_gap_with_spin_orbit_eV": 0.0, "states_at_fermi_level_with_spin_orbit_per_eV_per_atom": 1.28, "dimensions_of_bonding": 3, "is_polar": true, "nearest_neighbours_Å": {"Rh–Ir": 2.58, "Ni–Rh": 2.6}, "neighbours": {"Ni": "5 Rh (1 at 2.60 and 4 at 2.63 Å), 5 Ir (4 at 2.60 and 1 at 2.65 Å) and 2 Ni at 2.69 Å [cuboctahedron]", "Rh": "5 Ir (1 at 2.58 and 4 at 2.64 Å), 5 Ni (1 at 2.60 and 4 at 2.63 Å) and 2 Rh at 2.69 Å [cuboctahedron]", "Ir": "5 Rh (1 at 2.58 and 4 at 2.64 Å), 5 Ni (4 at 2.60 and 1 at 2.65 Å) and 2 Ir at 2.69 Å [cuboctahedron]"}, "lowest_mixture_of_other_formulas": [{"formula": "Rh2Ir", "space_group": "Immm", "share_of_atoms": 0.5, "formation_energy_eV_per_atom": -0.025, "structure_is_from": "Alexandria"}, {"formula": "NiIr", "space_group": "I4_1/amd", "share_of_atoms": 0.333, "formation_energy_eV_per_atom": -0.021, "structure_is_from": "Alexandria"}, {"formula": "Ni", "share_of_atoms": 0.167}], "energy_above_that_mixture_meV_per_atom": 36}, "structure": {"cell": {"a": 2.685, "b": 3.67, "c": 7.835}, "sites": [["Ni", "2a", 0, 0, 0], ["Rh", "2a", 0, 0, 0.3319], ["Ir", "2a", 0, 0, 0.6612]], "relaxed_in": "r²SCAN", "before_relaxation": {"source": "a calculated one from the Alexandria database", "space_group": "Imm2", "cell": {"a": 2.711, "b": 3.715, "c": 7.919}, "sites": [["Ni", "2a", 0, 0, 0], ["Rh", "2a", 0, 0, 0.3319], ["Ir", "2a", 0, 0, 0.6618]]}}, "notes_on_the_results": {"notes": ["No state is clearly lower than this one, of those found from ten collinear starts. The list's distances and energies, per Ni, are from rougher runs with fewer k-points, on the structure relaxed from parallel spins. With the two compared states relaxed and with the full k-points, this state lies 0.3 meV per Ni above parallel spins. That is so slight that the simpler state is shown by convention."]}, "run_times": {"relaxation_and_ground_state": ["The learned potential PET-OMat, first guess at the structure, which DFT may not use (3 atoms): 7 s on 4 vCPUs (AMD EPYC).", "Our DFT code, r²SCAN single point, 14 runs: from 5 s (3 atoms, 960 k-points, light settings) to 42 s (6 atoms, 512 k-points, spin-polarised, light settings) on 4 vCPUs (AMD EPYC), summing to 3.4 min.", "Our DFT code, r²SCAN relaxation (3 atoms, 960 k-points, 5 steps): 17 s on 4 vCPUs (AMD EPYC).", "Our DFT code, r²SCAN relaxation, 3 runs (3 atoms, 6,000 k-points, 5 steps): from 18 s to 44 s (spin-polarised) on 16 vCPUs (AMD EPYC), summing to 1.7 min.", "Our DFT code, r²SCAN single point, 2 runs (6 atoms, 480 k-points, spin-polarised, light settings): 83 to 91 s each on 4 vCPUs (AMD EPYC).", "Our DFT code, r²SCAN single point with band energies (3 atoms, 1,125 k-points, bands at 766 k-points): 18 s on 4 vCPUs (AMD EPYC).", "Our DFT code, r²SCAN single point with density of states (3 atoms, 3,888 k-points): 28 s on 4 vCPUs (AMD EPYC).", "Our DFT code, r²SCAN+SOC single point with density of states (3 atoms, 3,888 k-points): 26 s on 16 vCPUs (AMD EPYC).", "Together these used 65 vCPU-minutes."]}}